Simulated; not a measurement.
{"property": "energy of a planar fault", "host": "ZnS", "host_structure": "zinc-blende", "fault": "coherent twin boundary on (1 1 1)", "condition": "2×10²⁰ free electrons per cm³", "series": ["The coherent twin boundary on (1 1 1) in zinc-blende ZnS, by free carriers"], "definition": "The energy is the excess over the perfect crystal, for each unit of the fault's area. The twin is a rotated one, which keeps the crystal's polarity. The carriers have a uniform background of opposite charge in place of dopants, in the neutral crystal's lattice. The smearing weakens their binding, and a deep level can draw only on the carriers of this short cell.", "method": "r²SCAN, with plane waves and PAW, in a periodic cell of 44 atoms with no vacuum, and two boundaries in its 68 Å. The stacking defines the structure, so none was searched for. The atoms and the cell relaxed along the normal, keeping the threefold symmetry. The plane waves faded out smoothly about a cutoff of 360 eV, with Gaussian smearing of 0.1 eV, and energies are taken to zero width. It was relaxed on 13×13×1 k-points, and its energy is on 27×27×2. The DFT code's search for lower electronic states ran on each final structure, and included magnetic ones. HSE06, PBEsol and LDA repeated it as single points on r²SCAN's structures, at 300, 300 and 300 eV. The structures were scaled by 0.994 for PBEsol and 0.983 for LDA, which brings the pure host to that functional's own volume. HSE06 took the coarser mesh, and its energies add r²SCAN's change from that to the finer one. There is no spin–orbit coupling, and no vibration or temperature. Neighbours are listed out to 2.85 Å, or to 1.22 times the nearest one's distance if that is more.", "known_errors": "Against measured intrinsic, I2 and single Shockley faults in 20 semiconductors, the median error was 10% (6 mJ/m²) in r²SCAN, 11% in HSE06, 18% in PBEsol and 29% in LDA. r²SCAN missed by a factor of 1.7 to 4.6 in ZnO, where it was low, and in GaN, InN, BeO, ZnS and ZnSe, where it was high. Other stackings' energies weren't checked. Cells half as long again moved 14 faults' energies by 1.2 mJ/m² (0.5%) on average, and at most by 9 (2.5%). The effect of strain or of carriers hasn't been checked against measurements.", "fault_energy_mJ_per_m2": {"r2SCAN": 6.8, "HSE06": 3.3, "PBEsol": 6.9, "LDA": 8.5}, "agreement": "The methods agree on the sign. They span 5.2, or 82% of their mean size.", "at_the_fault_r2SCAN": {"energy_for_each_cell_of_the_plane_meV": 5.4, "area_of_that_cell_ang2": 12.58, "on_the_coarser_mesh_mJ_per_m2": 6.2, "expansion_along_the_normal_ang": 0.01, "layers_by_cubic_or_hexagonal_stacking": "ccccchcccccccccchccccc", "nearest_inequivalent_atoms": [{"element": "S", "height_ang": -5.06, "stacking": "cubic", "neighbours_ang": "4 Zn at 2.334", "bader_charge_e": -0.97}, {"element": "Zn", "height_ang": -4.29, "stacking": "cubic", "neighbours_ang": "4 S at 2.334", "bader_charge_e": 0.96}, {"element": "S", "height_ang": -1.95, "stacking": "cubic", "neighbours_ang": "4 Zn at 2.336", "bader_charge_e": -0.98}, {"element": "Zn", "height_ang": -1.17, "stacking": "hexagonal", "neighbours_ang": "4 S at 2.337", "bader_charge_e": 0.97}, {"element": "S", "height_ang": 1.17, "stacking": "hexagonal", "neighbours_ang": "4 Zn at 2.336", "bader_charge_e": -0.98}, {"element": "Zn", "height_ang": 1.95, "stacking": "cubic", "neighbours_ang": "4 S at 2.335", "bader_charge_e": 0.97}, {"element": "S", "height_ang": 4.28, "stacking": "cubic", "neighbours_ang": "4 Zn at 2.334", "bader_charge_e": -0.97}, {"element": "Zn", "height_ang": 5.06, "stacking": "cubic", "neighbours_ang": "4 S at 2.334", "bader_charge_e": 0.96}]}, "perfect_crystal_r2SCAN": {"space_group": "F-43m (216)", "unstrained_cell_to_which_the_indices_refer": {"a_ang": 5.39, "b_ang": 5.39, "c_ang": 5.39, "alpha": 90.0, "beta": 90.0, "gamma": 90.0}, "bulk_modulus_at_fixed_shape_and_sites_GPa": 79, "unstrained_gap_eV": 2.71, "atoms": [{"element": "S", "neighbours_ang": "4 Zn at 2.334", "bader_charge_e": -0.97}, {"element": "Zn", "neighbours_ang": "4 S at 2.334", "bader_charge_e": 0.96}]}, "structure_r2SCAN": {"space_group": "P6_3mc (186)", "cell_ang": [[3.812, 0.0, 0.0], [1.906, 3.301, 0.0], [0.0, 0.0, 68.486]], "atoms_ang": ["Zn 0.000 0.000 -0.010", "S 0.000 0.000 2.324", "Zn 3.812 2.201 3.102", "S 3.812 2.201 5.436", "Zn 1.906 1.100 6.214", "S 1.906 1.100 8.548", "Zn 0.000 0.000 9.326", "S 0.000 0.000 11.661", "Zn 3.812 2.201 12.438", "S 3.812 2.201 14.772", "Zn 1.906 1.100 15.555", "S 1.906 1.100 17.893", "Zn 3.812 2.201 18.673", "S 3.812 2.201 21.006", "Zn 0.000 0.000 21.784", "S 0.000 0.000 24.118", "Zn 1.906 1.100 24.896", "S 1.906 1.100 27.230", "Zn 3.812 2.201 28.008", "S 3.812 2.201 30.342", "Zn 0.000 0.000 31.121", "S 0.000 0.000 33.455", "Zn 1.906 1.100 34.233", "S 1.906 1.100 36.567", "Zn 3.812 2.201 37.345", "S 3.812 2.201 39.679", "Zn 0.000 0.000 40.457", "S 0.000 0.000 42.791", "Zn 1.906 1.100 43.569", "S 1.906 1.100 45.904", "Zn 3.812 2.201 46.681", "S 3.812 2.201 49.015", "Zn 0.000 0.000 49.798", "S 0.000 0.000 52.136", "Zn 3.812 2.201 52.916", "S 3.812 2.201 55.249", "Zn 1.906 1.100 56.027", "S 1.906 1.100 58.361", "Zn 0.000 0.000 59.139", "S 0.000 0.000 61.473", "Zn 3.812 2.201 62.251", "S 3.812 2.201 64.585", "Zn 1.906 1.100 65.363", "S 1.906 1.100 67.697"]}, "notes_on_the_results": {"doubts": ["In HSE06 the DFT code warned of excitonic_instability. That is a numerical caution on a cell with little or no gap, and not a finding."]}, "run_times": ["r²SCAN relaxation of the perfect crystal, in the DFT code (2 atoms): 7 s on 8 vCPUs (AMD EPYC).", "r²SCAN relaxation of a fault, with single points of it and of the perfect crystal, in the DFT code, in which at least one calculation stopped for want of memory (44 atoms): 1,177 s on 16 vCPUs (Intel Xeon).", "HSE06 single points on r²SCAN's structures, in the DFT code (44 atoms): 2,504 s on 32 vCPUs (Intel Xeon).", "PBEsol search for the perfect crystal's volume, in the DFT code (2 atoms): 4 s on 8 vCPUs (AMD EPYC).", "PBEsol single points on r²SCAN's structures, in the DFT code (44 atoms): 592 s on 32 vCPUs (Intel Xeon).", "LDA search for the perfect crystal's volume, in the DFT code (2 atoms): 4 s on 8 vCPUs (AMD EPYC).", "LDA single points on r²SCAN's structures, in the DFT code (44 atoms): 642 s on 32 vCPUs (Intel Xeon)."]}